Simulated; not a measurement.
{"formula": "Cs2GeI2Br4", "space_group": "I4/mmm", "property": "electric field gradients and quadrupole couplings", "method": {"name": "r²SCAN+rVV10", "program": "dft", "known_error": "In our tests on 74 crystals, 83 quadrupole couplings of various elements lay typically 10% from the measured ones, and within 25% four times in five, though small ones can be far off."}, "notes": ["The gradients are for atoms at rest. Vzz is the tensor's principal value of largest size. A coupling is the size of eQVzz/h, for the isotope's tabulated quadrupole moment Q (Stone, IAEA, INDC(NDS)-0833, 2021).", "Spin–orbit coupling is left out, which can move the gradients at and beside I. In our tests it moved some heavy elements' by next to nothing, and Bi's in Bi₂Se₃ by over half.", "The remaining notes are on the crystal's structure and ground state.", "The ground state's two gaps alone don't show whether spin–orbit coupling has inverted the bands.", "With spin–orbit coupling a gap in r²SCAN+rVV10 is usually too narrow, unless the bands are inverted, so it needn't be nearer the real one than the gap without."], "caution": "The crystal's structure or ground state is in some doubt; see the notes after the results.", "values": {"sites": {"Cs": {"Vzz_1e21_V_per_m2": 1.05, "asymmetry": 0.0, "isotope": "133Cs", "quadrupole_coupling_size_MHz": 0.087, "highest_NQR_line_MHz": 0.019}, "Ge": {"Vzz_1e21_V_per_m2": -1.71, "asymmetry": 0.0, "isotope": "73Ge", "quadrupole_coupling_size_MHz": 8.1, "highest_NQR_line_MHz": 1.35}, "I": {"Vzz_1e21_V_per_m2": 68.0, "asymmetry": 0.0, "isotope": "127I", "quadrupole_coupling_size_MHz": 1132, "highest_NQR_line_MHz": 339}, "Br": {"Vzz_1e21_V_per_m2": 42.0, "asymmetry": 0.06, "Vzz_axis": "at right angles to c (towards a neighbouring Ge)", "isotope": "79Br", "quadrupole_coupling_size_MHz": 314, "highest_NQR_line_MHz": 157}}}, "structure": {"cell": {"a": 7.902, "c": 10.407}, "sites": [["Cs", "4d", 0, 0.5, 0.25], ["Ge", "2a", 0, 0, 0], ["I", "4e", 0, 0, 0.2618], ["Br", "8h", 0.2253, 0.2253, 0]], "relaxed_in": "r²SCAN+rVV10", "starting_structure": "a calculated one from the Alexandria database"}, "ground_state": {"method": "r²SCAN+rVV10", "program": "dft", "energy_above_hull_meV_per_atom": 19, "magnetic_order": "none"}, "notes_on_the_results": {"notes": ["Among the atoms of Br, Vzz lies along 2 different directions.", "By Löwdin's projections, Br's p orbital along the axis of Vzz holds 1.51 electrons, and the two across it 1.88 each on average. These counts move charge from anions to cations, so they compare only between sites with like neighbours, and to about 0.03 electron. In our tests such counts followed large changes of a gradient, but not always those of about 10%.", "The remaining notes are on the crystal's structure and ground state.", "In r²SCAN+rVV10, a gap as narrow as this crystal's is often half the real one, or less."]}, "run_times": {"this_property": ["r²SCAN+rVV10 single point with electric field gradients (9 atoms, 5×5×5 k-mesh): 25 s on 4 vCPUs (Intel Xeon).", "r²SCAN+rVV10 single point (9 atoms, 5×5×5 k-mesh): 22 s on 4 vCPUs (Intel Xeon).", "Together these used 3.1 vCPU-minutes."]}}